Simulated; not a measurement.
{"formula": "K3Ca2PtO6", "space_group": "C2/m", "property": "orbital make-up of the electronic states", "method": {"name": "r²SCAN, with Löwdin's projections of the states", "program": "our DFT code", "known_error": "In our tests on 61 crystals, our DFT code and VASP agreed within 0.05 eV on a centre and 1 point on a share nine times in ten, but another choice of orbitals often changes a share by 10 to 60% of itself, and typically moves a centre by 0.1 eV, or by 0.3 for an early metal's d and 0.7 for a metal's p."}, "notes": ["Our DFT code projects the states on free atoms' orbitals, made orthogonal by Löwdin's method, and our own script averages over energy, so counts and shares are approximate.", "A shell's centre is the mean energy of the middle 80% of its filled states, over all its element's atoms, and its marks are the means around their 10% and 90% points. Its count includes its share of the bonds, so a formally empty shell has one too.", "What a shell has below the lowest energy that is counted, as in the 2s bands of N, O and F, is left out, so its count can be short.", "Energies are from the Fermi level, and states are counted down to −12 eV, or −17 for K 3p. A shell may have gaps between its marks, so its centre is a mean and needn't be a level. Weight in a distant band can pull a mark far out, and the centre too.", "Densities of states are of both spins, and are converged to about 5%, except beside narrow peaks and in dips. Those at the Fermi level are averaged over about 0.1 eV, so beside a steep edge they take in its tail.", "The empty d shell of K isn't projected on, though those of Ca, Sr and Ba are. So the other atoms' figures take in part of that weight, and can read up to about a fifth higher than they would beside one of those three.", "The rest of the states lies in shells that aren't named, such as most elements' outer s, or in no orbital, as between the atoms. Most metals' empty p shells aren't projected on, so their neighbours' counts and shares take in part of that weight.", "The empty d shell of Ca is projected on for the shares, and not for the counts.", "The d shell of Ca is wide enough to take in part of the neighbours' states, so its weight at the Fermi level can be too high.", "These states are calculated without spin–orbit coupling, which would split Pt 5d.", "The remaining notes are on the crystal's structure and ground state.", "The ground state's two gaps alone don't show whether spin–orbit coupling has inverted the bands.", "Without a U, r²SCAN can turn an insulating oxide or halide with moments into a metal.", "The magnetic orders were compared without spin–orbit coupling, which is strong on Pt, and can change which is lowest.", "r²SCAN can give a metal moments that are too large, or that the real one lacks, and can choose the wrong order."], "caution": "The crystal's structure or ground state is in some doubt; see the notes after the results.", "structure": {"cell": {"a": 5.822, "b": 10.021, "c": 6.373, "beta": 107.99}, "sites": [["K", "2a", 0, 0, 0], ["K", "4g", 0, 0.3314, 0], ["Ca", "4h", 0, 0.166, 0.5], ["Pt", "2d", 0, 0.5, 0.5], ["O", "4i", 0.2684, 0, 0.6885], ["O", "8j", 0.2083, 0.3541, 0.686]], "relaxed_in": "r²SCAN", "starting_structure": "a calculated one from the Alexandria database"}, "values": {"filled_shells": {"K 3p": {"electrons_per_atom": 5.9, "centre_eV": -13.19, "lower_mark_eV": -13.7, "upper_mark_eV": -12.9}, "Pt 5d": {"electrons_per_atom": 7.4, "centre_eV": -4.13, "lower_mark_eV": -5.5, "upper_mark_eV": -0.3}, "O 2p": {"electrons_per_atom": 5.1, "centre_eV": -2.26, "lower_mark_eV": -5.0, "upper_mark_eV": -0.8}}, "states_at_the_fermi_level_per_eV_per_atom": 0.52, "mean_states_per_eV_per_atom_in_ranges_from_the_fermi_level": {"−1.5 to 0 eV": 0.66, "−0.3 to 0 eV": 0.61, "0 to 0.3 eV": 0.28, "0 to 1.5 eV": 0.056}, "shares_at_the_fermi_level_percent": {"O 2p": 57, "Pt 5d": 37, "Ca 3d": 2, "the rest": 4}, "states_at_the_fermi_level_per_eV_per_atom_of_its_element": {"Ca 3d": 0.061, "Pt 5d": 2.27, "O 2p": 0.59}}, "ground_state": {"method": "r²SCAN", "program": "our DFT code", "energy_above_hull_meV_per_atom": 17, "magnetic_order": "ferromagnetic", "kind_of_order_is_decided_in_this_method": false}, "notes_on_the_results": {"notes": ["Within 1.5 eV of the Fermi level the density of states, per eV and atom and averaged over about 0.1 eV, is highest (1.73) at the lower end of that range. Within 1.5 eV of the Fermi level it is lowest (0.000) at +1.45 eV.", "The remaining notes are on the crystal's structure and ground state.", "The magnetic order is undecided, since the lowest states are too close to rank with confidence.", "The ground state's Fermi level lies about 0.2 eV below a gap of about 2.4 eV, with 1 hole between them for every 12 atoms.", "Spin–orbit coupling takes the ground state's largest spin moment from 0.34 to 0.14 μB."]}, "run_times": {"this_property": ["Our DFT code, r²SCAN single point with density of states, 2 runs (12 atoms, 384 k-points, 2,156-point k-mesh for the density of states, spin-polarised): 2.8 to 3.3 min each on 16 vCPUs (Intel Xeon).", "Of these, the runs added for the analysis of the shells (methods run: r²SCAN) used 53 vCPU-minutes.", "Of these, the runs added for the analysis of the Fermi level (methods run: r²SCAN) used 45 vCPU-minutes.", "A calculation may also rest on runs that weren't added for it."]}}